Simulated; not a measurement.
{"formula": "ZrSbSe", "space_group": "Immm", "property": "Bader charges", "method": {"name": "r²SCAN, with Bader's analysis of the density", "program": "our DFT code", "known_error": "In our tests on over 100 crystals, our DFT code's and VASP's mean charges of an element differed by 0.01 e in the median, and by about 0.3 e at most, in perchlorates, where our DFT code's match a calculation with all the electrons."}, "notes": ["A Bader charge is not an oxidation state: in a salt it's usually smaller, and in an alloy it also counts how the atoms share the space.", "Our own script averages the atoms' charges, and gives any maximum of the density on a bond between two like atoms of a non-metal or metalloid to those atoms.", "Electrons between the atoms, as in an electride, count as an atom's unless the density has a maximum there.", "The values leave out spin–orbit coupling."], "values": {"mean_charges_e": {"Zr": 1.75, "Sb": -0.68, "Se": -1.07}, "mean_basin_volumes_Å3": {"Zr": 14.6, "Sb": 28.8, "Se": 27.3}}, "structure": {"cell": {"a": 3.822, "b": 5.65, "c": 13.109}, "sites": [["Zr", "4i", 0, 0, 0.3596], ["Sb", "4g", 0, 0.2429, 0], ["Se", "4j", 0.5, 0, 0.2108]], "relaxed_in": "r²SCAN", "starting_structure": "a calculated one from the Alexandria database"}, "ground_state": {"method": "r²SCAN", "program": "our DFT code", "energy_above_hull_meV_per_atom": 31, "magnetic_order": "none"}, "run_times": {"this_property": ["Our DFT code, r²SCAN single point with Bader charges (6 atoms, 648 k-points): 19 s on 4 vCPUs (AMD EPYC)."]}}